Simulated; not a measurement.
{"formula": "InSnTe", "space_group": "R-3m", "property": "phonon spectrum", "method": {"name": "harmonic phonons by finite displacements in r²SCAN+rVV10", "program": "The DFT code for the forces and phonopy 4.13 for the dynamical matrices, with our own scripts for the force constants, their interpolation and the sums", "known_error": "In our tests on crystals that r²SCAN makes metals without moments, the entropy at 298 K was typically 2% from the measured one and at worst 13% too low (13 crystals), the highest optical frequency at Γ, without any longitudinal shift, typically 4% and at worst 14% (14), and the zone's boundary wasn't tested. Those tests had phonopy's usual interpolation, and not this one, which hasn't been tested against measurement. It's least sure for the softest sound waves, which it can make too stiff or too soft, and so for the displacements, above all in layers, chains or molecules."}, "notes": ["The force constants are from frozen waves at 4 distinct wavevectors, on a superlattice that is at least 8 Å across. The softest waves were calculated again with more k-points.", "The electrons are smeared by 0.15 eV, which weakens any anomaly that comes from the Fermi surface.", "The sums over the modes are given whether or not the crystal survives to each temperature, and leave out anharmonicity, thermal expansion and the electrons' part.", "The k-points can move a metal's low modes far: in our tests a denser mesh raised one by half in one metal, and made a large imaginary one real in another.", "An instability that the Fermi surface causes between the calculated wavevectors could be missed, as could a weak one to a uniform strain.", "The Debye temperature is that of a Debye spectrum with the same mean frequency, and can lie far from the usual one, which rests on the sound waves.", "Wavevectors q are in the reciprocal axes of the conventional cell.", "The values leave out spin–orbit coupling."], "caution": "Some of these results are doubtful; see the notes after them.", "values": {"has_imaginary_modes": false, "highest_frequency_cm-1": 203, "optical_frequencies_at_gamma_cm-1": [30, 30, 33, 33, 65, 108, 136, 136, 136, 136, 149, 185, 202, 203, 203], "frequencies_at_zone_boundary_cm-1": {"q = (0, 0, 3/2)": [13, 13, 25, 25, 25, 34, 34, 57, 111, 135, 135, 136, 136, 149, 188, 202, 203, 203], "q = (0, 1/2, 1)": [28, 35, 41, 45, 48, 64, 65, 109, 115, 133, 134, 144, 149, 157, 171, 195, 198, 200], "q = (1/2, 0, 1/2)": [29, 34, 40, 46, 47, 62, 68, 111, 112, 132, 134, 145, 147, 158, 172, 195, 198, 200]}, "dispersion_cm-1": {"(ζ, 0, 0)": {"ζ = 0": [0, 0, 0, 30, 30, 33, 33, 65, 108, 135, 135, 136, 136, 149, 185, 202, 203, 203], "ζ = 3/8*": [28, 32, 40, 45, 46, 59, 72, 102, 112, 133, 135, 143, 146, 151, 176, 196, 199, 201], "ζ = 3/4*": [25, 28, 34, 38, 44, 56, 66, 85, 105, 134, 135, 141, 143, 145, 181, 199, 201, 202], "ζ = 9/8*": [17, 20, 28, 31, 38, 41, 48, 65, 108, 135, 136, 138, 138, 146, 186, 201, 203, 203], "ζ = 3/2": [28, 35, 41, 45, 48, 64, 65, 109, 115, 133, 134, 144, 149, 157, 171, 195, 198, 200]}, "(ζ, ζ, 0)": {"ζ = 0": [0, 0, 0, 30, 30, 33, 33, 65, 108, 135, 135, 136, 136, 149, 185, 202, 203, 203], "ζ = 1/6*": [26, 35, 35, 48, 50, 58, 65, 89, 107, 135, 136, 143, 143, 144, 179, 198, 199, 202], "ζ = 1/4*": [33, 33, 41, 55, 64, 68, 69, 103, 110, 138, 139, 143, 143, 149, 170, 196, 196, 202], "ζ = 1/3*": [35, 35, 40, 48, 72, 76, 77, 108, 108, 140, 140, 141, 142, 158, 158, 195, 195, 202], "ζ = 1/2": [28, 35, 41, 45, 48, 64, 65, 109, 115, 133, 134, 144, 149, 157, 171, 195, 198, 200]}, "(0, 0, ζ)": {"ζ = 0": [0, 0, 0, 30, 30, 33, 33, 65, 108, 135, 135, 136, 136, 149, 185, 202, 203, 203], "ζ = 3/8*": [5, 5, 9, 29, 29, 33, 33, 64, 108, 135, 135, 136, 136, 149, 186, 202, 203, 203], "ζ = 3/4*": [9, 9, 16, 27, 27, 34, 34, 62, 109, 135, 135, 136, 136, 149, 187, 202, 203, 203], "ζ = 9/8*": [12, 12, 22, 26, 26, 34, 34, 59, 110, 135, 135, 136, 136, 149, 188, 202, 203, 203], "ζ = 3/2": [13, 13, 25, 25, 25, 34, 34, 57, 111, 135, 135, 136, 136, 149, 188, 202, 203, 203]}}, "density_of_states": {"bin_width_cm-1": 20, "percent_of_modes": [1, 16, 13, 10, 2, 8, 12, 16, 4, 10, 8]}, "mean_frequency_cm-1": 111, "mean_frequency_by_element_cm-1": {"In": 109, "Sn": 130, "Te": 95}, "debye_temperature_of_the_mean_frequency_K": 213, "widest_gap_cm-1": 17, "branch_groups": [{"branches": 9, "range_cm-1": [0, 115], "kinetic_energy_percent": {"Te": 41, "Sn": 30, "In": 29}}, {"branches": 6, "range_cm-1": [132, 188], "kinetic_energy_percent": {"In": 48, "Te": 37, "Sn": 15}}, {"branches": 3, "range_cm-1": [195, 203], "kinetic_energy_percent": {"Sn": 81, "In": 17}}], "zero_point_energy_meV_per_atom": 20.7, "vibrational_free_energy_meV_per_atom": {"50 K": 19, "100 K": 11, "200 K": -20, "298 K": -62, "600 K": -235, "1000 K": -524}, "vibrational_entropy_J_per_K_mol_atoms": {"50 K": 9.8, "100 K": 21.1, "200 K": 36.2, "298 K": 45.7, "600 K": 62.9, "1000 K": 75.6}, "isochoric_heat_capacity_J_per_K_mol_atoms": {"50 K": 12.5, "100 K": 19.6, "200 K": 23.3, "298 K": 24.2, "600 K": 24.8, "1000 K": 24.9}, "isochoric_specific_heat_at_298_K_J_per_g_K": 0.201, "mean_on_site_force_constant_N_per_m": {"In": 101, "Sn": 153, "Te": 83}, "rms_displacement_along_one_axis_at_298_K_Å": {"In": 0.14, "Sn": 0.146, "Te": 0.134}, "rms_displacement_along_one_axis_at_0_K_Å": {"In": 0.045, "Sn": 0.044, "Te": 0.044}, "rms_displacement_by_axis_at_298_K_Å": {"In": {"c": 0.149, "perpendicular to c": 0.135}, "Sn": {"c": 0.144, "perpendicular to c": 0.147}, "Te": {"c": 0.147, "perpendicular to c": 0.128}}}, "structure": {"cell": {"a": 4.45, "c": 37.613}, "sites": [["In", "6c", 0, 0, 0.2454], ["Sn", "6c", 0, 0, 0.3197], ["Te", "6c", 0, 0, 0.1224]], "relaxed_in": "r²SCAN+rVV10", "starting_structure": "a calculated one, made by putting other elements into a structure from the Materials Project or the Crystallography Open Database and relaxing it with the learned potential PET-OMat"}, "ground_state": {"method": "r²SCAN+rVV10", "program": "dft", "energy_above_hull_meV_per_atom": 16, "magnetic_order": "none"}, "notes_on_the_results": {"notes": ["For the interpolation, each force constant is shared among its pair's periodic images, with weights that fall as the seventh power of their distance, and the shares are then adjusted to meet Born and Huang's conditions of rotational invariance and zero stress. That leaves the modes at the superlattice's own wavevectors as they were calculated.", "The zone's boundary is listed only where a wave doubles the cell. The softest mode there has 45% of its kinetic energy on Sn, 29% on Te and 27% on In, and moves the atoms mostly perpendicular to c. Sn moves furthest.", "The displacements are rough, since they rest on long waves that slide layers, chains or molecules past one another.", "It's calculated as a metal, without LO–TO splitting, so if the real crystal has a gap, the top of each band of modes may be too low.", "The dispersion's lines are in the reciprocal axes of the conventional cell, and run from Γ up to the wave that doubles the primitive cell. A point with * is interpolated, which is least sure for the lowest branches, and can make a real mode imaginary, or an imaginary one real. On a superlattice under 10 Å across, a low mode with * can be off by half or more, as one was in our test of HfVGe.", "The remaining notes are on the crystal's structure and ground state.", "In r²SCAN+rVV10, a gap as narrow as this crystal's is often half the real one, or less."]}, "run_times": {"this_property": ["r²SCAN+rVV10 single point, 24 runs: from 26 s (6 atoms, 512 k-points) to 5.4 min (12 atoms, 256 k-points) on 4 vCPUs (Intel Xeon), summing to 72 min.", "r²SCAN+rVV10 single point, 3 runs (12 atoms, 512 k-points): 67 s to 2.8 min each on 16 vCPUs (Intel Xeon), summing to 6.0 min.", "phonopy, phonon spectrum and thermal properties from given force constants, 2 runs (6 atoms): 1 s each on 1 vCPU (Intel Xeon).", "phonopy, phonon density of states from given force constants (6 atoms): 1 s on 1 vCPU (Intel Xeon).", "phonopy, phonon dispersion from given force constants (6 atoms): 1 s on 1 vCPU (Intel Xeon).", "Together these used 6.4 vCPU-hours."]}}